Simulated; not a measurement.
{"formula": "ZrNb2Al4", "space_group": "I4/mmm", "property": "plasma frequency and Fermi velocity", "method": {"name": "r²SCAN", "program": "The DFT code and BoltzTraP2 26.3.1", "known_error": "In our tests on 28 metals, its plasma frequencies missed the measured ones by 13% in the median and were mostly too high, most of all in the magnets Fe and FeSn, at 1.7 and 2.6 times the measured."}, "notes": ["BoltzTraP2 interpolated the bands from 7669 irreducible k-points. The sums over the Fermi surface are at 300 K, without spin–orbit coupling. The plasma frequency is Drude's, unscreened. All electrons are taken to have one mean free path λ, which isn't calculated. Correlations that make electrons heavier are left out."], "values": {"plasma_frequency_eV": 1.92, "rms_fermi_velocity_1e5_m_per_s": 3.74, "resistivity_times_mean_free_path_1e-16_ohm_m2": 53.5, "lowest_plasma_frequency_eV": 1.89, "highest_plasma_frequency_eV": 1.98, "resistivity_times_mean_free_path_along_best_axis_1e-16_ohm_m2": 51.5, "resistivity_times_mean_free_path_along_worst_axis_1e-16_ohm_m2": 54.5}, "structure": {"cell": {"a": 6.738, "c": 5.415}, "sites": [["Zr", "2a", 0, 0, 0], ["Nb", "4d", 0, 0.5, 0.25], ["Al", "8h", 0.3047, 0.3047, 0]], "relaxed_in": "r²SCAN", "starting_structure": "a calculated one from the Alexandria database"}, "ground_state": {"method": "r²SCAN", "program": "dft", "energy_above_hull_meV_per_atom": 22, "magnetic_order": "none"}, "notes_on_the_results": {"notes": ["The plasma frequency is 1.89 eV in the ab plane and 1.98 along c, with a root mean square of 1.92. On their own k-mesh, these sums have 0.18 states per eV and atom at the Fermi level.", "The resistivity times λ is 54.5 × 10⁻¹⁶ Ω m² in the ab plane and 51.5 along c, with a harmonic mean of 53.5."]}, "run_times": {"this_property": ["r²SCAN single point with band energies, 2 runs (7 atoms, 320 k-points): 8 s (bands at 75 k-points) and 14 s (bands at 163 k-points) on 4 vCPUs (AMD EPYC).", "r²SCAN single point with band energies, 12 runs (7 atoms, 320 k-points): from 8 s (bands at 320 k-points) to 42 s (bands at 2,557 k-points) on 16 vCPUs (AMD EPYC), summing to 3.2 min.", "BoltzTraP2, band interpolation and Boltzmann transport, 5 runs (7 atoms, 5 bands): from 4 s (75 irreducible k-points) to 48 s (2,728 irreducible k-points) on 4 vCPUs (Intel Xeon), summing to 68 s.", "BoltzTraP2, band interpolation and Boltzmann transport (7 atoms, 5 bands, 7,669 irreducible k-points): 6.2 min on 32 vCPUs (AMD EPYC).", "Together these used 4.3 vCPU-hours."]}}